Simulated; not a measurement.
{"formula": "Ba5La3Se8", "space_group": "R-3m", "property": "orbital make-up of the electronic states", "method": {"name": "r²SCAN+rVV10, with Löwdin's projections of the states", "program": "our DFT code", "known_error": "In our tests on 61 crystals, our DFT code and VASP agreed within 0.05 eV on a centre and 1 point on a share nine times in ten, but another choice of orbitals often changes a share by 10 to 60% of itself, and typically moves a centre by 0.1 eV, or by 0.3 for an early metal's d and 0.7 for a metal's p."}, "notes": ["Our DFT code projects the states on free atoms' orbitals, made orthogonal by Löwdin's method, and our own script averages over energy, so counts and shares are approximate.", "A shell's centre is the mean energy of the middle 80% of its filled states, over all its element's atoms, and its marks are the means around their 10% and 90% points. Its count includes its share of the bonds, so a formally empty shell has one too.", "Energies are from the Fermi level, and states are counted down to −12 eV, or −17 for Ba 5p, La 5d and Se 4p. A shell may have gaps between its marks, so its centre is a mean and needn't be a level. Weight in a distant band can pull a mark far out, and the centre too.", "Densities of states are of both spins, and are converged to about 5%, except beside narrow peaks and in dips. Those at the Fermi level are averaged over about 0.1 eV, so beside a steep edge they take in its tail.", "The rest of the states lies in shells that aren't named, such as most elements' outer s, or in no orbital, as between the atoms. Most metals' empty p shells aren't projected on, so their neighbours' counts and shares take in part of that weight.", "The empty d shell of Ba is projected on for the shares, and not for the counts.", "The d shells of Ba and La are wide enough to take in part of the neighbours' states, so their weight in the filled states and at the Fermi level can be too high.", "The f shell of La is empty in the free atom, so its count is mixed in from other states, and its weight in the filled states and at the Fermi level depends much on the projection.", "These states are calculated without spin–orbit coupling, which would split Ba 5p and Se 4p."], "structure": {"cell": {"a": 8.978, "c": 22.293}, "sites": [["Ba", "3a", 0, 0, 0], ["Ba", "3b", 0, 0, 0.5], ["Ba", "9d", 0.5, 0, 0.5], ["La", "9e", 0.5, 0, 0], ["Se", "6c", 0, 0, 0.2574], ["Se", "18h", 0.1609, 0.8391, 0.589]], "relaxed_in": "r²SCAN+rVV10", "starting_structure": "a calculated one from the Alexandria database"}, "values": {"filled_shells": {"Ba 5p": {"electrons_per_atom": 6.0, "centre_eV": -14.34, "lower_mark_eV": -15.1, "upper_mark_eV": -13.2}, "La 5d": {"electrons_per_atom": 2.0, "centre_eV": null, "lower_mark_eV": null, "upper_mark_eV": -0.2}, "La 4f": {"electrons_per_atom": 0.2, "centre_eV": -2.94, "lower_mark_eV": -4.1, "upper_mark_eV": -0.1}, "Se 4p": {"electrons_per_atom": 5.0, "centre_eV": -3.9, "lower_mark_eV": -4.7, "upper_mark_eV": -3.3}}, "states_at_the_fermi_level_per_eV_per_atom": 0.39, "mean_states_per_eV_per_atom_in_ranges_from_the_fermi_level": {"−1.5 to 0 eV": 0.12, "−0.3 to 0 eV": 0.31, "0 to 0.3 eV": 0.43, "0 to 1.5 eV": 1.94}, "shares_at_the_fermi_level_percent": {"La 5d": 43, "Ba 5d": 40, "La 4f": 7, "Se 4p": 6, "the rest": 5}, "states_at_the_fermi_level_per_eV_per_atom_of_its_element": {"Ba 5d": 0.5, "La 5d": 0.89, "La 4f": 0.15, "Se 4p": 0.045}}, "ground_state": {"method": "r²SCAN+rVV10", "program": "our DFT code", "energy_above_hull_meV_per_atom": 33, "magnetic_order": "none"}, "notes_on_the_results": {"notes": ["Part of La 5d lies far down, among the s bands, which pull its lower mark down to −10.6 eV, and can pull its centre too, which comes out at −3.65 eV, so neither is given as a value.", "Within 1.5 eV of the Fermi level the density of states, per eV and atom and averaged over about 0.1 eV, is highest (6.48) at +1.30 eV. It stays above half of that from +1.12 to +1.43 eV. Unaveraged, it is under 0.002, as in a gap or a very light band, from about −2.86 to −0.91 eV."]}, "run_times": {"this_property": ["Our DFT code, r²SCAN+rVV10 single point with density of states, 2 runs (16 atoms, 5×5×5 k-mesh, 9×9×9 k-mesh for the density of states): 30 to 96 s each on 16 vCPUs.", "Of these, the runs added for the analysis of the shells (methods run: r²SCAN+rVV10) used 26 vCPU-minutes.", "Of these, the runs added for the analysis of the Fermi level (methods run: r²SCAN+rVV10) used 8.0 vCPU-minutes.", "A calculation may also rest on runs that weren't added for it."]}}